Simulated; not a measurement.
{"material": "amorphous SiO₂/largely crystalline HfO₂ with an oxide layer of 50% Gd and 50% Ho", "family": "dipole layers between amorphous silica and largely crystalline hafnia", "design": {"dopant": "Ho", "codopant": "Gd", "share": 50}, "added_cations_1e14_per_cm2": {"Gd": 3.63, "Ho": 3.63}, "method": "Learned potentials made this structure. NEP89 quenched the two films, and PET-MAD relaxed them, and then, with every mass set to 25 u, melted the middle of the stack at 5000 K, held it at 3200 K for 4.5 ps, cooled it to 1400 K in 9 ps and then to 100 K, and relaxed it. r²SCAN in VASP at 420 eV (PAW, Γ point, dipole correction) then relaxed it for up to 12 steps, towards 0.12 eV/Å. Atoms tagged 0 stayed where the potentials put them, and those tagged 2 moved as one body. A threshold shift is the vacuum step of a blank, which is the same stack with a layer of HfO₂, less this stack's. The learned potential is poor for open 4f shells, so it melted Y in place of Gd, and only the DFT relaxation tells the two apart. There Gd is trivalent, with its 4f electrons held in the core, so their levels are left out of the gap. The learned potential is poor for open 4f shells, so it melted Y in place of Ho, and only the DFT relaxation tells the two apart. There Ho is trivalent, with its 4f electrons held in the core, so their levels are left out of the gap. Our DFT code has no PAW file of Eu, Gd or Yb with 4f in the core, so VASP calculated these cells. The undoped ones are our DFT code's.", "check_against_measurements": "This method missed its check: for six elements, differences between mean shifts were 0.32 V off, where 0.25 was allowed and predicting no change gives 0.44. That supports a large change's direction, and not its size. The other quantities are unchecked. Measured with Gd alone, in other stacks: about −0.35 V from a cap of unknown dose, though +0.11 V without the gate's silicon overlayer (Caraveo-Frescas et al., Applied Physics Letters, 2012). No measured shift was compared for Ho.", "limits": "There is no silicon channel, gate metal or fixed charge, and the layer was put at the interface by hand. The potentials have no explicit long-range electrostatics. PET-MAD's energies favour large dipoles more than r²SCAN's do, so it probably exaggerates differences between layers. The slab's free faces can set its gap. The melt's height is fixed by an assumed volume for each oxide, which the added thickness mostly repeats.", "note": "This is one small glass. Its step scatters from glass to glass by 0.6 to 1.2 V, depending on the layer, so only the mean of many is a prediction. A state's shares are of its weight inside VASP's PAW spheres, and another division would give other shares.", "caution": "Some of these results are doubtful; see the notes after them.", "zero_of_the_shifts": "The blank only adds HfO₂ to HfO₂, which should shift nothing, yet its vacuum step lies 0.26 ± 0.05 V from that of the stack with no layer, for an unknown cause. So the zero of these shifts is unsure by about that much, and those from the blank were mostly more negative than the measured ones.", "threshold_shift_of_all_cells_V": {"mean": -0.358, "standard_error": 0.07, "cells": 127, "mean_from_the_stack_with_no_layer": -0.099}, "left_out_of_the_mean_because": "the gap was under 0.2 eV", "r2SCAN": {"vacuum_step_hafnia_less_silica_eV": -3.539, "slab_gap_eV": 0.042, "highest_filled_state_shares": {"Si": 0.01, "O": 0.99, "Hf": 0.0, "Gd": 0.0, "Ho": 0.0}, "lowest_empty_state_shares": {"Si": 0.0, "O": 0.15, "Hf": 0.84, "Gd": 0.0, "Ho": 0.0}, "threshold_shift_V": 1.447, "largest_force_left_eV_per_angstrom": 1.556, "dopants": {"Gd": {"effective_coordination_number": 5.85, "oxygen_bond_angstrom": 2.325, "share_of_its_oxygens_on_Si": 0.55, "share_of_its_oxygens_on_Hf": 0.41}, "Ho": {"effective_coordination_number": 5.25, "oxygen_bond_angstrom": 2.248, "share_of_its_oxygens_on_Si": 0.53, "share_of_its_oxygens_on_Hf": 0.42}}, "Si_O_Si_bridges": 42, "oxygens_on_one_Si": 12, "O_O_bonds": 0}, "structure_from_the_learned_potentials": {"cell_angstrom": [10.5, 10.5, 29.0], "elements": "Si O Si Si Si O O O O Si O O Si O O O O O Si O O Si O O Si Si O Si O Si O O O O Si O O Si O Si O O O Si Si O Si Si Si O Si O O O Si O O O O O O O O Si O O O O O Si O O O Hf Hf Hf Hf Hf Hf O Hf O Hf O O O O O Hf Hf O O O O Hf O O O Hf O O O O O Hf O O O O Hf Hf Hf Hf O O O O O O O O Hf O Hf O O O Hf O O O O Hf O O O O Hf O Hf O O Hf O Gd O Ho O Ho O O O Gd O Ho O O O O Gd Ho Gd O O", "tags": "11110110001110111110001100100110001001000111100100111100011001000011011112122121111121212221122221111212121121221211221111211221112211222222122211111111111111111111", "positions_angstrom": [[8.587, 10.433, 13.573], [8.897, 8.923, 14.029], [5.237, 7.508, 12.684], [2.173, 7.071, 9.306], [8.864, 7.868, 6.248], [7.941, 0.143, 12.079], [1.275, 5.778, 9.696], [5.533, 2.681, 6.585], [7.373, 4.471, 5.945], [2.384, 2.802, 8.8], [1.917, 10.143, 12.14], [9.502, 4.294, 10.148], [5.17, 4.771, 14.249], [10.433, 10.126, 8.476], [3.89, 9.907, 10.27], [8.662, 1.129, 9.705], [7.624, 5.858, 9.577], [3.458, 1.833, 9.588], [6.493, 5.803, 10.703], [9.747, 3.645, 5.296], [7.304, 3.575, 8.389], [9.928, 2.061, 5.676], [6.443, 5.168, 15.183], [10.141, 0.649, 13.516], [4.35, 5.27, 8.705], [6.373, 3.944, 7.095], [2.215, 7.96, 10.659], [0.784, 9.171, 7.464], [3.167, 4.187, 8.586], [0.722, 5.681, 13.474], [0.754, 4.813, 12.07], [6.188, 0.344, 5.566], [8.029, 0.079, 7.412], [1.421, 7.861, 8.149], [0.579, 4.533, 10.458], [2.064, 2.247, 7.337], [4.922, 0.519, 7.919], [7.318, 3.622, 12.667], [10.311, 8.581, 6.327], [8.949, 4.845, 6.078], [3.718, 6.763, 8.784], [9.747, 6.296, 13.827], [6.135, 8.176, 13.818], [8.485, 4.632, 8.923], [4.588, 0.67, 9.495], [1.906, 10.106, 6.78], [2.13, 1.106, 6.204], [7.507, 1.122, 10.836], [5.07, 1.144, 6.419], [5.334, 5.141, 7.436], [2.974, 9.173, 11.369], [3.924, 8.486, 12.554], [6.015, 0.837, 10.271], [5.194, 5.029, 10.108], [7.746, 10.481, 5.806], [3.649, 1.097, 5.62], [9.071, 6.394, 5.572], [4.685, 6.066, 13.357], [7.163, 5.147, 12.083], [9.815, 1.931, 7.305], [0.899, 1.515, 5.205], [8.455, 3.421, 13.801], [9.45, 4.824, 7.635], [9.256, 0.728, 8.244], [8.181, 7.773, 7.732], [7.981, 8.925, 5.366], [3.945, 4.144, 15.097], [5.838, 3.448, 13.464], [8.751, 1.072, 5.089], [1.272, 0.194, 13.525], [5.973, 7.242, 11.276], [1.23, 3.142, 9.889], [1.753, 9.017, 20.035], [7.071, 9.125, 23.482], [5.301, 7.548, 18.355], [8.821, 6.541, 22.383], [5.318, 1.289, 22.381], [3.636, 4.869, 19.774], [5.318, 6.538, 22.384], [7.004, 3.447, 18.068], [7.06, 4.896, 19.715], [7.044, 8.813, 18.052], [8.728, 2.151, 18.467], [3.492, 8.677, 18.282], [1.817, 10.42, 23.852], [8.986, 3.763, 19.638], [0.074, 5.132, 21.904], [1.846, 6.283, 20.228], [0.07, 9.128, 23.483], [1.818, 6.539, 22.388], [0.066, 10.381, 21.899], [1.902, 1.02, 20.241], [1.63, 3.801, 19.572], [3.567, 10.376, 21.897], [0.07, 3.875, 23.485], [7.07, 2.402, 22.093], [1.817, 2.726, 23.908], [5.266, 6.22, 20.176], [8.774, 7.522, 18.347], [4.254, 10.27, 15.194], [8.803, 6.27, 20.2], [8.82, 7.976, 23.91], [0.085, 1.177, 18.383], [5.318, 10.418, 23.854], [7.073, 10.054, 19.785], [0.07, 7.658, 22.093], [1.659, 2.709, 16.536], [7.099, 0.883, 18.212], [8.817, 10.418, 23.858], [3.564, 10.064, 19.788], [8.82, 1.29, 22.382], [3.57, 9.125, 23.481], [0.042, 10.112, 19.763], [1.819, 7.979, 23.911], [5.305, 0.994, 20.172], [7.034, 6.261, 18.28], [7.071, 10.375, 21.897], [3.568, 7.651, 22.096], [5.34, 8.953, 19.934], [8.818, 8.966, 19.894], [0.104, 6.138, 18.199], [5.33, 2.242, 18.511], [0.069, 2.409, 22.09], [1.929, 2.136, 18.502], [9.145, 2.628, 16.533], [7.07, 7.652, 22.094], [8.816, 5.167, 23.854], [1.79, 7.57, 18.515], [8.773, 0.992, 20.232], [0.096, 8.744, 18.09], [5.319, 2.726, 23.907], [3.565, 5.124, 21.901], [0.047, 5.064, 19.853], [5.356, 3.713, 19.983], [7.067, 5.126, 21.899], [3.568, 2.402, 22.094], [5.317, 5.167, 23.857], [3.568, 3.874, 23.484], [8.821, 2.726, 23.91], [1.816, 1.291, 22.379], [3.655, 3.467, 18.115], [5.32, 7.977, 23.908], [7.069, 3.873, 23.482], [1.819, 5.168, 23.864], [0.024, 2.683, 14.825], [1.708, 6.925, 13.766], [2.431, 4.923, 16.461], [1.0, 4.597, 14.694], [3.437, 8.285, 15.014], [7.426, 2.626, 11.441], [5.186, 7.928, 16.374], [7.664, 0.667, 14.718], [6.212, 10.005, 16.062], [8.789, 7.411, 16.334], [3.507, 1.745, 15.528], [1.955, 7.205, 16.422], [3.526, 6.089, 18.179], [5.516, 1.839, 16.412], [1.496, 9.609, 14.706], [0.158, 7.945, 15.246], [7.775, 6.878, 14.529], [7.194, 3.017, 15.683], [3.55, 0.915, 18.152], [1.895, 1.616, 13.975]]}, "structure_after_r2SCAN": {"cell_angstrom": [10.5, 10.5, 29.0], "elements": "Si O Si Si Si O O O O Si O O Si O O O O O Si O O Si O O Si Si O Si O Si O O O O Si O O Si O Si O O O Si Si O Si Si Si O Si O O O Si O O O O O O O O Si O O O O O Si O O O Hf Hf Hf Hf Hf Hf O Hf O Hf O O O O O Hf Hf O O O O Hf O O O Hf O O O O O Hf O O O O Hf Hf Hf Hf O O O O O O O O Hf O Hf O O O Hf O O O O Hf O O O O Hf O Hf O O Hf O Gd O Ho O Ho O O O Gd O Ho O O O O Gd Ho Gd O O", "tags": "11110110001110111110001100100110001001000111100100111100011001000011011112122121111121212221122221111212121121221211221111211221112211222222122211111111111111111111", "positions_angstrom": [[8.434, 10.445, 13.365], [8.708, 8.997, 14.023], [5.209, 7.637, 12.597], [2.172, 7.063, 9.272], [8.864, 7.868, 6.248], [7.828, 0.067, 11.87], [1.288, 5.774, 9.688], [5.533, 2.681, 6.585], [7.373, 4.471, 5.945], [2.384, 2.802, 8.8], [1.835, 10.177, 11.98], [9.47, 4.338, 10.13], [5.063, 4.838, 14.11], [10.433, 10.126, 8.476], [3.939, 9.908, 10.24], [8.666, 1.213, 9.666], [7.607, 5.894, 9.539], [3.418, 1.825, 9.61], [6.475, 5.921, 10.634], [9.747, 3.645, 5.296], [7.304, 3.575, 8.389], [9.928, 2.061, 5.676], [6.332, 5.205, 15.063], [9.994, 0.646, 13.311], [4.35, 5.27, 8.705], [6.373, 3.944, 7.095], [2.203, 7.963, 10.622], [0.784, 9.171, 7.464], [3.167, 4.187, 8.586], [0.68, 5.723, 13.331], [0.746, 4.763, 12.014], [6.188, 0.344, 5.566], [8.029, 0.079, 7.412], [1.421, 7.861, 8.149], [0.552, 4.529, 10.381], [2.064, 2.247, 7.337], [4.922, 0.519, 7.919], [7.262, 3.733, 12.542], [10.311, 8.581, 6.327], [8.949, 4.845, 6.078], [3.718, 6.763, 8.784], [9.712, 6.406, 13.58], [6.123, 8.302, 13.738], [8.464, 4.673, 8.886], [4.571, 0.699, 9.462], [1.906, 10.106, 6.78], [2.13, 1.106, 6.204], [7.474, 1.192, 10.726], [5.07, 1.144, 6.419], [5.334, 5.141, 7.436], [2.937, 9.21, 11.267], [3.87, 8.564, 12.493], [5.961, 1.014, 10.231], [5.184, 5.086, 10.127], [7.746, 10.481, 5.806], [3.649, 1.097, 5.62], [9.071, 6.394, 5.572], [4.657, 6.193, 13.27], [7.147, 5.286, 12.045], [9.815, 1.931, 7.305], [0.899, 1.515, 5.205], [8.37, 3.605, 13.722], [9.45, 4.824, 7.635], [9.256, 0.728, 8.244], [8.181, 7.773, 7.732], [7.981, 8.925, 5.366], [3.817, 4.144, 14.892], [5.757, 3.544, 13.284], [8.751, 1.072, 5.089], [1.133, 0.21, 13.336], [5.975, 7.366, 11.214], [1.2, 3.136, 9.856], [1.558, 9.023, 19.739], [6.899, 9.094, 23.202], [5.114, 7.504, 18.091], [8.649, 6.51, 22.104], [5.146, 1.258, 22.101], [3.483, 4.838, 19.519], [5.146, 6.507, 22.105], [6.838, 3.395, 17.849], [6.898, 4.849, 19.441], [6.859, 8.75, 17.792], [8.542, 2.091, 18.23], [3.315, 8.646, 18.062], [1.645, 10.389, 23.572], [8.832, 3.754, 19.343], [-0.098, 5.101, 21.624], [1.662, 6.272, 19.969], [-0.102, 9.096, 23.203], [1.646, 6.508, 22.108], [-0.106, 10.35, 21.619], [1.758, 1.006, 19.994], [1.463, 3.813, 19.287], [3.395, 10.345, 21.617], [-0.102, 3.844, 23.205], [6.898, 2.371, 21.813], [1.645, 2.694, 23.629], [5.087, 6.19, 19.92], [8.563, 7.468, 18.08], [4.108, 10.209, 14.934], [8.638, 6.248, 19.93], [8.648, 7.945, 23.63], [-0.066, 1.17, 18.172], [5.146, 10.386, 23.574], [6.884, 10.023, 19.496], [-0.102, 7.627, 21.813], [1.519, 2.704, 16.334], [6.939, 0.847, 17.959], [8.645, 10.387, 23.578], [3.385, 10.046, 19.506], [8.648, 1.259, 22.103], [3.398, 9.094, 23.202], [-0.15, 10.095, 19.482], [1.647, 7.948, 23.632], [5.127, 0.969, 19.896], [6.85, 6.21, 18.038], [6.899, 10.344, 21.618], [3.396, 7.62, 21.816], [5.164, 8.94, 19.659], [8.646, 8.952, 19.594], [-0.061, 6.122, 17.935], [5.163, 2.203, 18.244], [-0.103, 2.378, 21.81], [1.758, 2.12, 18.281], [8.945, 2.34, 16.286], [6.898, 7.621, 21.814], [8.644, 5.136, 23.575], [1.616, 7.547, 18.268], [8.599, 0.951, 19.982], [-0.092, 8.71, 17.77], [5.147, 2.694, 23.627], [3.393, 5.093, 21.622], [-0.127, 5.046, 19.578], [5.197, 3.698, 19.713], [6.895, 5.095, 21.619], [3.396, 2.371, 21.814], [5.145, 5.136, 23.577], [3.396, 3.843, 23.205], [8.649, 2.695, 23.631], [1.644, 1.26, 22.1], [3.497, 3.433, 17.896], [5.148, 7.946, 23.628], [6.897, 3.842, 23.203], [1.647, 5.137, 23.584], [-0.121, 2.713, 14.594], [1.703, 6.93, 13.633], [2.313, 4.871, 16.266], [0.852, 4.682, 14.611], [3.213, 8.229, 14.801], [7.502, 2.675, 11.407], [4.928, 7.822, 16.152], [7.401, 0.785, 14.348], [6.12, 9.799, 15.602], [8.546, 7.261, 16.092], [3.316, 1.615, 15.389], [1.834, 7.185, 16.239], [3.361, 6.055, 17.95], [5.294, 1.79, 16.201], [1.355, 9.634, 14.53], [-0.017, 7.969, 15.16], [7.708, 6.781, 14.2], [7.001, 2.96, 15.479], [3.345, 0.891, 17.879], [1.745, 1.636, 13.804]]}, "notes_on_the_results": {"known_limit": "Where our DFT code holds a lanthanide's 4f shell in the core, it uses pslibrary's PAW files with an added f projector. That projector was set by agreement with VASP, so a repeat in VASP isn't wholly independent. "}, "run_times": ["melt and quench of 2 cells with the learned potential PET-MAD, 64 runs (164 atoms): 2,110 to 5,670 s each on 4 vCPUs (AMD EPYC, Intel Xeon).", "r²SCAN relaxation in VASP, 128 runs (164 atoms): 1,532 to 10,243 s each on 16 vCPUs (AMD EPYC, Intel Xeon).", "HSE06 single point in VASP, 4 runs (164 atoms): 1,679 to 2,540 s each on 16 vCPUs (AMD EPYC, Intel Xeon)."]}